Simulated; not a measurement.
{"formula": "RbPu2F7", "space_group": "Cmmm", "property": "relaxed structure and formation energy", "method": {"name": "r²SCAN", "program": "dft", "known_error": "On compounds of Pa to Cm in our tests, with or without rVV10, it missed over 50 measured formation enthalpies by 0.07 to 0.08 eV per atom and 147 volumes by 2.2% on average."}, "notes": ["A learned potential took the relaxation's first steps, and DFT finished it. No distortion of lower symmetry was looked for, except any that an order of spins or orbitals brings, so the crystal may be unstable against one.", "The values with spin–orbit coupling rest on a further run, with no atom moved and the spins started along c. All the others leave it out. With Pa to Cm we haven't tested the coupling's effect on the formation energy against measurement, and it can differ much between functionals and between programs.", "The hull is built from a list of measured and predicted phases of these elements, in the same method. Most of those were relaxed by a learned potential and then loosely by DFT, which in a few left the potential's cell as it was.", "In our tests the cohesive energies of Th to Cm missed by up to 1 eV per atom.", "The density takes Pu's mass number as 244.", "A label such as F1 counts that element's sites, in the structure's order.", "The formation energy is relative to bcc Rb, distorted δ-Pu (not its usual form, antiferromagnetic in r²SCAN, unlike the real metal) and F₂ molecules.", "Our list of phases has no other structure of this formula, so none was compared.", "A partly filled 5f shell has several states in r²SCAN, and a calculation can end in one that is up to 0.1 eV per atom above the lowest, with another gap and another ranking of the magnetic orders.", "The moments on plutonium are the spins alone, without the orbital moment, which opposes the spin and is usually as large or larger. The real moments on plutonium, and their order, may be quite different, or they may vanish. With five 5f electrons plutonium's real moment is about 1 μB at most, and with six it is zero, so a larger spin here doesn't mean a larger real moment.", "Plutonium has no stable isotope, so this crystal is radioactive.", "With spin–orbit coupling a gap in r²SCAN is usually too narrow, so it needn't be nearer the real one than the gap without.", "r²SCAN can choose the wrong magnetic order, or give one to a crystal that really has none."], "values": {"formation_energy_eV_per_atom": -3.866, "energy_above_hull_meV_per_atom": 81, "cohesive_energy_eV_per_atom": 5.2, "band_gap_eV": 1.12, "gap_is_direct": true, "least_direct_gap_eV": 1.12, "density_g_per_cm3": 5.88, "volume_Å3_per_atom": 19.95, "magnetic_order": "ferromagnetic", "kind_of_order_is_decided_in_this_method": true, "net_moment_μB_per_formula_unit": 10.0, "formation_energy_with_spin_orbit_eV_per_atom": -3.84, "band_gap_with_spin_orbit_eV": 0.75, "dimensions_of_bonding": 3, "is_polar": false, "nearest_neighbours_Å": {"Pu–F": 2.28, "Rb–F": 3.17}, "neighbours": {"Rb": "10 F (8 at 3.17 and 2 at 3.46 Å)", "Pu": "7 F at 2.28 to 2.38 Å [PuF₇ pentagonal bipyramid]", "F1": "2 Pu at 2.30 Å (180° apart)", "F2": "2 Pu at 2.28 Å (169° apart) and 1 Rb at 3.46 Å", "F3": "2 Pu at 2.37 and 2.38 Å (112° apart) and 2 Rb at 3.17 Å"}, "shortest_distances_of_other_pairs_Å": {"Pu–Pu": 3.93}, "lowest_mixture_of_other_formulas": [{"formula": "RbPuF4", "space_group": "Pnma", "share_of_atoms": 0.6, "formation_energy_eV_per_atom": -3.783, "structure_is_by_analogy": true}, {"formula": "PuF3", "space_group": "P6_3cm", "share_of_atoms": 0.4, "formation_energy_eV_per_atom": -4.194, "structure_is_by_analogy": true}], "energy_above_that_mixture_meV_per_atom": 81}, "structure": {"cell": {"a": 7.351, "b": 11.951, "c": 4.542}, "sites": [["Rb", "2a", 0, 0, 0], ["Pu", "4j", 0, 0.3077, 0.5], ["F", "2c", 0.5, 0, 0.5], ["F", "4i", 0, 0.2899, 0], ["F", "8q", 0.1873, 0.1451, 0.5]], "relaxed_in": "r²SCAN", "before_relaxation": {"source": "a calculated one from the Alexandria database", "space_group": "Cmmm", "cell": {"a": 7.362, "b": 12.075, "c": 4.564}, "sites": [["Rb", "2a", 0, 0, 0], ["Pu", "4j", 0, 0.3097, 0.5], ["F", "2c", 0.5, 0, 0.5], ["F", "4i", 0, 0.2981, 0], ["F", "8q", 0.1868, 0.1464, 0.5]]}}, "notes_on_the_results": {"notes": ["Through its 7 F, Pu shares edges with 2 Pu, and corners with 3 Pu. That count leaves out Rb.", "The band gap is direct, at Γ. Both edges of the gap belong to the majority spin. The valence bands are as high at the zone-boundary point k = (0, 1, 0), to within 0.01 eV. r²SCAN puts the filled 5f levels of plutonium too high and the empty ones too low, so the real gap may be much wider than r²SCAN's, as it was by 1.5 to 2 eV in our tests of three dioxides. Here k is in the reciprocal axes of the conventional cell."]}, "run_times": {"relaxation_and_ground_state": ["The learned potential PET-OMat, first guess at the structure, which DFT may not use (10 atoms): 7 s on 4 vCPUs (Intel Xeon).", "r²SCAN single point, 19 runs (spin-polarised): from 14 s (10 atoms, 54 k-points, light settings) to 60 s (10 atoms, 192 k-points) on 4 vCPUs, summing to 9.1 min.", "r²SCAN single point, 2 runs (20 atoms, 96 k-points, spin-polarised): 28 to 60 s each on 16 vCPUs (Intel Xeon).", "r²SCAN relaxation (10 atoms, 48 k-points, spin-polarised, 9 steps): 1.9 min on 4 vCPUs (Intel Xeon).", "r²SCAN relaxation, 2 runs (20 atoms, 96 k-points, spin-polarised, 8 steps): 94 s to 8.1 min each on 16 vCPUs.", "r²SCAN single point with band energies (10 atoms, 192 k-points, bands at 72 k-points, spin-polarised): 35 s on 16 vCPUs (Intel Xeon).", "r²SCAN single point with band energies, 2 runs (10 atoms, spin-polarised): 19 s (45 k-points, bands at 12 k-points) and 74 s (192 k-points, bands at 8 k-points) on 4 vCPUs.", "r²SCAN+SOC single point with band energies, 2 runs (10 atoms, 45 k-points): 75 s (bands at 12 k-points) and 2.5 min (with a search for the band edges over many further k-points) on 16 vCPUs (Intel Xeon).", "Together these used 5.0 vCPU-hours."]}}